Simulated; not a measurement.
{"fragment": "Ru(cymene)", "formula": "RuC10H14", "abbreviations": {"cymene": "p-cymene, C10H14"}, "face": "Ru(10-15)", "about": "Part of a network of reactions for the thermal atomic layer deposition of Ru on itself. The slab was cut from the crystal at rev-vdW-DF2's lattice (a = 2.711, c = 4.276 Å), and is 7.2 Å thick, with its lowest 50% of atoms held. It has narrow (0001) terraces, between steps of both close-packed sorts. In rev-vdW-DF2's tests of this slab with Cl, CO and an adatom, a finer k-mesh than the energies' moved an energy of adsorption by up to 0.01 eV (0.6%), a wider cell (where the site was the same) by 0.01 eV (0.6%), and more held layers by 0.13 eV (7.0%), where the percentages are of those energies' mean size.", "method": "Plane-wave PAW DFT. rev-vdW-DF2 made the structures and vibrations, from starts that learned potentials proposed, and r²SCAN+rVV10, optB88-vdW and RPBE are single points on those structures. optB88-vdW is close kin to rev-vdW-DF2, so their agreement shows little, and RPBE has no dispersion, so it binds large fragments too weakly. A star marks what is adsorbed. Each fragment is alone in its cell on a clean face, where a film that grows is crowded and rough. Energies are electronic, with no zero-point energy unless they say so. The slab is Ru100, with its lowest 50 atoms held, in a cell of 1.69 nm² by 25 Å, with a dipole correction. Its k-mesh is 2×2 shifted for structures and 2×2 shifted for energies, which are extrapolated from a Gaussian smearing of 0.2 eV. Each energy had a search for lower electronic states. rev-vdW-DF2's also tested for a magnet, and the other methods have spin only where it found one. Free molecules and solids were relaxed in rev-vdW-DF2 too, in cells and meshes of their own, and each method has one cutoff for them and the slab. Atoms count as bonded within 1.22 times the sum of their covalent radii plus 0.1 Å, and hollows of different stacking aren't told apart. Wavenumbers are with the slab held still, so by the reduced mass the stretch of a bond to one of its atoms is too low, by up to about half where that atom is much the lighter.", "search": "The learned potential PET-MAD relaxed 112 starts, which were made by docking it at random sites. It then tried 96 changes to the lowest. Another learned potential relaxed 144 more starts. DFT relaxed 4 of the proposed structures.", "known_errors": ["Against 9 binding energies of H, O and small molecules on Ru, Rh and Ir, derived from measurements, the mean absolute error was 0.33 eV (29% of the mean size) in rev-vdW-DF2, 0.49 (43%) in r²SCAN+rVV10, 0.33 (29%) in optB88-vdW and 0.29 (25%) in RPBE. In rev-vdW-DF2, all of them were too strong. RPBE's error is mostly that of NH₃ and two alkanes, which it binds too weakly or not at all. In rev-vdW-DF2, 7 differences between them of over 0.2 eV (0.61 on average) were 25% off, and 100% had the right sign. So rev-vdW-DF2 missed our pass mark (0.2 eV and 25%, with differences under 50% off and 85% right in sign). Trends between faces are barely tested. No measured case had a halogen, a precursor or a large ligand, or was on Mo or a compound.", "In all 26 whole reactions that were checked against tabulated enthalpies (of metal halides, carbonyls and RuO₄), all four methods put the way from the gaseous precursor to the film too far uphill, by a mean 1.6 to 1.9 eV a molecule (47% to 57% of the mean size). Their spread doesn't show this error, and how it's shared among the steps is unknown.", "A random 75 early fragments were searched again, about three times as hard and from another seed. In rev-vdW-DF2 that found a state over 0.1 eV lower (3% of a mean formation energy) in 6 of them, by at most 0.8 eV. The larger ones among them had had about 50 to 65 starts on PET-MAD, where later ones have 112."], "formation_energy_eV": {"reaction": "Ru(solid) + 10 CH4(g) → Ru(cymene)* + 13 H2(g)", "rev-vdW-DF2": 5.93, "r²SCAN+rVV10": 6.62, "optB88-vdW": 5.98, "RPBE": 9.62, "range": "3.69 eV, 52% of their mean size (0.69 eV without RPBE)", "signs": "agree"}, "in_rev-vdW-DF2": {"bonded": "Ru to 5 Ru; C to 1 Ru (×5)", "bonds_to_the_slab_Å": {"Ru1–Ru(s)": [2.49, 2.49, 2.5, 2.7, 2.72], "C6–Ru(s)": [2.16], "C7–Ru(s)": [2.37], "C11–Ru(s)": [2.47], "C22–Ru(s)": [2.17], "C24–Ru(s)": [2.51]}, "own_bonds_Å": {"C2–C6": 1.5, "C6–C7": 1.44, "Ru1–C9": 2.12, "C7–C9": 1.45, "C9–C11": 1.45, "C11–C12": 1.53, "C12–C14": 1.53, "C12–C18": 1.53, "C11–C22": 1.44, "C6–C24": 1.44, "C22–C24": 1.45}, "bader_charge_e": -0.19, "bader_charges_e": {"Ru1": 0.13, "C2": 0.03, "C6": -0.07, "C7": -0.11, "C9": -0.14, "C11": -0.08, "C12": 0.08, "C14": 0.01, "C18": -0.05, "C22": -0.12, "C24": -0.12}, "work_function_eV": {"clean": 4.87, "with_it": 3.96}, "d_band_centre_of_the_bonded_atoms_when_clean_eV": -1.45, "largest_move_of_a_slab_atom_Å": 0.12, "wavenumbers_cm-1": "55 65 73 83 131 161 163 174 183 204 231 246 257 280 290 333 337 346 425 445 480 492 550 571 612 670 740 747 776 851 868 871 902 930 943 951 998 1015 1038 1067 1096 1113 1157 1185 1224 1260 1270 1288 1300 1320 1355 1362 1384 1394 1399 1405 1429 1430 1442 1453 1473 2623 2839 2864 2881 2910 2935 2962 2964 2990 2995 3017 3041 3055 3072", "poses_and_their_eV_above_it_on_the_structures_mesh": [["Ru to 5 Ru; C to 1 Ru (×5)", 0.0], ["Ru to 5 Ru; C to 1 Ru (×4)", 0.0], ["Ru to 5 Ru; C to 1 Ru (×4)", 0.07]], "structure_Å": "Ru1 0.00 0.00 0.51; C2 2.06 4.05 2.50; H3 2.86 4.59 1.97; H4 2.30 4.05 3.58; H5 1.12 4.61 2.36; C6 1.94 2.63 1.99; C7 0.73 1.87 2.19; H8 -0.17 2.42 2.50; C9 0.76 0.44 2.44; H10 -0.02 0.03 3.10; C11 2.00 -0.29 2.28; C12 2.14 -1.66 2.95; H13 2.48 -1.43 3.98; C14 0.82 -2.44 3.04; H15 0.39 -2.59 2.04; H16 1.01 -3.44 3.48; H17 0.08 -1.95 3.68; C18 3.20 -2.58 2.32; H19 2.75 -3.06 1.41; H20 4.16 -2.06 2.10; H21 3.44 -3.42 2.99; C22 3.18 0.44 1.92; H23 4.17 0.03 2.14; C24 3.11 1.87 1.68; H25 4.07 2.41 1.61; Ru(s) 0.73 -1.25 -1.53; Ru(s) -0.64 1.30 -1.52; Ru(s) -1.93 -1.05 -0.66; Ru(s) 2.63 -0.12 -0.10; Ru(s) 1.35 2.30 -0.05"}, "notes_on_the_results": {"doubts": ["It has a ring that lies on the slab, and holds its Ru by only one carbon, so it's well on the way to splitting."]}, "run_times": ["a search for a fragment's poses with the learned potential PET-MAD (125 atoms): 1,445 s on 16 vCPUs (Intel Xeon).", "relaxations with a learned potential, and not DFT (125 atoms): 37 s on one shared H100.", "rev-vdW-DF2 relaxation of a slab, 5 runs (100 to 125 atoms): 60 to 3,705 s each on 16 vCPUs (AMD EPYC, Intel Xeon).", "rev-vdW-DF2 single point on a slab, with a search for lower electronic states, 4 runs (100 to 125 atoms): 44 to 1,512 s each on 16 vCPUs (AMD EPYC, Intel Xeon).", "r²SCAN+rVV10 single point on a slab, with a search for lower electronic states, 2 runs (100 to 125 atoms): 226 to 607 s each on 16 vCPUs (AMD EPYC, Intel Xeon).", "optB88-vdW single point on a slab, with a search for lower electronic states, 2 runs (100 to 125 atoms): 54 to 77 s each on 16 vCPUs (AMD EPYC).", "RPBE single point on a slab, with a search for lower electronic states, 2 runs (100 to 125 atoms): 59 to 220 s each on 16 vCPUs (Intel Xeon).", "rev-vdW-DF2 force constants of an adsorbate by finite differences in the DFT code, 5 runs (125 atoms): 1,511 to 3,100 s each on 16 vCPUs (AMD EPYC, Intel Xeon)."]}